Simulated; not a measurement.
{"formula": "Mg3Pd", "space_group": "P6_3/mmc", "property": "electric field gradients and quadrupole couplings", "method": {"name": "r²SCAN", "program": "dft", "known_error": "In our tests on 74 crystals, 83 quadrupole couplings of various elements lay typically 10% from the measured ones, and within 25% four times in five, though small ones can be far off."}, "notes": ["The gradients are for atoms at rest. Vzz is the tensor's principal value of largest size. A coupling is the size of eQVzz/h, for the isotope's tabulated quadrupole moment Q (Stone, IAEA, INDC(NDS)-0833, 2021). A site's number counts its element's sites in the structure's order.", "The remaining notes are on the crystal's structure and ground state.", "A real form can lie above another if it is made at high pressure or temperature. DFT can also misrank two forms, as r²SCAN puts rutile above anatase, and hcp Co above bcc."], "caution": "Some of these results are doubtful; see the notes after them.", "structure": {"cell": {"a": 4.636, "c": 8.33}, "sites": [["Mg", "2b", 0, 0, 0.25], ["Mg", "4f", "1/3", "2/3", 0.5759], ["Pd", "2c", "1/3", "2/3", 0.25]], "relaxed_in": "r²SCAN", "starting_structure": "a calculated one from the Materials Project"}, "values": {"sites": {"Mg1": {"Vzz_1e21_V_per_m2": 2.62, "asymmetry": 0.0, "Vzz_axis": "along c", "isotope": "25Mg", "quadrupole_coupling_size_MHz": 12.6, "highest_NQR_line_MHz": 3.79}, "Mg2": {"Vzz_1e21_V_per_m2": -0.94, "asymmetry": 0.0, "Vzz_axis": "along c (along its bonds to Mg and Pd)", "isotope": "25Mg", "quadrupole_coupling_size_MHz": 4.55, "highest_NQR_line_MHz": 1.36}, "Pd": {"Vzz_1e21_V_per_m2": null}}}, "ground_state": {"method": "r²SCAN", "program": "dft", "energy_above_hull_meV_per_atom": 26, "magnetic_order": "none"}, "notes_on_the_results": {"notes": ["In 10²¹ V/m², Vzz comes out as −1.04 (asymmetry 0.00) at Pd. That isn't given as a value, since it changes much with the k-points.", "At Mg2, a coarser mesh of k-points changes the gradient by 6%.", "The remaining notes are on the crystal's structure and ground state.", "Another structure of this formula, a measured one (COD 8102899) in space group P6_3cm, lies 23 meV per atom below the crystal."]}, "run_times": {"this_property": ["r²SCAN single point with electric field gradients (8 atoms, 3,000 k-points): 8 s on 16 vCPUs (AMD EPYC).", "r²SCAN single point with electric field gradients (8 atoms, 1,568 k-points): 15 s on 4 vCPUs (AMD EPYC).", "Together these used 3.1 vCPU-minutes."]}}